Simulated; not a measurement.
{"formula": "SnO", "space_group": "P4/nmm", "property": "dilute substitutional solute", "of": {"solute": "W"}, "method": {"name": "r²SCAN+rVV10 supercell, relaxed in a fixed cell and corrected for its strain", "program": "dft", "known_error": "In pure non-magnetic metals, plain r²SCAN missed 22 measured heats of solution by 0.13 eV on average and up to 0.5, 32 changes of volume by 0.6 Å³ and up to 3.8, with transition metals' the worst, and 18 bindings with a vacancy by 0.07 eV and up to 0.2, and all three heats at saturation were 0.3 to 0.7 eV too high; no compound was checked."}, "notes": ["One atom of W took the place of one of Sn or O in a supercell of 64 atoms that repeats every 10.7 Å, and the atoms were relaxed in the fixed cell. Each of two unlike sites was calculated.", "No site between the atoms was calculated. Each relaxation kept its starting symmetry, so a lower form with less would have been missed. Zero-point motion and the entropy of vibrations are left out.", "The values leave out spin–orbit coupling."], "caution": "Some of these results are doubtful; see the notes after them.", "values": {"replaces": "Sn", "heat_of_solution_from_its_element_eV": 3.03, "chemical_potential_of_the_replaced_atom_for_that_heat_from_its_element_eV": 0.0, "heat_of_solution_at_saturation_eV": 3.76, "change_of_volume_Å3_per_solute_atom": -8.6, "solute_moment_μB": 0.5, "strongest_binding_with_a_neighbouring_vacancy_eV": 2.16, "that_vacancy_is_of": "Sn"}, "structure": {"origin_choice": 2, "cell": {"a": 3.794, "c": 4.767}, "sites": [["Sn", "2c", 0.25, 0.25, 0.2403], ["O", "2a", 0.75, 0.25, 0]], "relaxed_in": "r²SCAN+rVV10", "starting_structure": "a measured one from the Crystallography Open Database"}, "ground_state": {"method": "r²SCAN+rVV10", "program": "dft", "energy_above_hull_meV_per_atom": 39, "magnetic_order": "none"}, "notes_on_the_results": {"notes": ["Its heat of solution on Sn is 3.03 eV, counted from bcc W (space group Im-3m). That is for the growth of the host that favours the solute most, with a chemical potential, counted from the element at 0 K, of 0.00 eV for Sn, in equilibrium with solid SnO₂ from the Materials Project. It would be 7.71 eV on O, in the growth that favours each. At saturation the heat on Sn is 3.76 eV, with chemical potentials, counted from the elements at 0 K, of −0.73 eV for W and 0.00 eV for Sn, in equilibrium with elemental Sn and solid Sn₅W₈O₂₂ from the Materials Project. The higher that is, the less dissolves. The host lies 39 meV per atom above its competing phases, which set the chemical potentials. Its own atoms' are on average that much higher, and one element's may be several times that, which would shift the heats.", "Relaxing moves the nearest atoms: 4 O by 0.11 Å inwards on average. By the cell's stress and the host's bulk modulus, each atom of W would shrink the crystal by 8.6 Å³, or 50% of a mean atom's volume. For the fixed cell's strain, 0.01 eV has been taken off its energy there. The W has a moment of 0.46 μB. A real solute's may fluctuate or be screened, which this calculation can't show, and its size and heat depend on it. The cell has a net moment of 1.10 μB, along the solute's.", "Its binding energy with a vacancy of Sn at 3.53 Å is 2.16 eV, so they attract. There the W, which is on Sn, moves 0.49 Å towards the empty site. With other neighbours it is 1.73 eV for Sn at 3.79 Å, 1.09 eV for Sn at 3.65 Å and −0.51 eV for O at 2.22 Å. Each is counted from the solute and the vacancy in cells of their own, with every cell corrected for its strain. With the vacancy of O at 2.22 Å, the W has gone 36% of the way to that site, and the pair might part more easily by leaving it there. A lone vacancy takes 1.37 eV on O and 1.63 eV on Sn, in the growth for which the heat of solution is given.", "Only the neutral solute was calculated. The host's bands only touch or overlap slightly, so the real crystal may have a gap, and a charged solute may then cost less.", "The remaining notes are on the crystal's structure and ground state.", "Only estimates put some other structures of this formula higher, so one may still be lower. They rest partly on a stored DFT result in the DFT code's r²SCAN+rVV10, and partly on structures that a learned potential relaxed, and DFT didn't.", "The ground state's bands, in r²SCAN+rVV10, touch or overlap only slightly, and that functional can close a real gap."]}, "run_times": {"this_property": ["Choice of a supercell: 3 s on 16 vCPUs (AMD EPYC).", "r²SCAN+rVV10 single point, 3 runs (4 atoms, 576 k-points): 5 s each on 4 vCPUs, summing to 15 s.", "r²SCAN+rVV10 single point, 16 runs: from 34 s (63 atoms, 16 k-points, spin-polarised) to 89 s (64 atoms, 36 k-points, spin-polarised) on 16 vCPUs (AMD EPYC), summing to 15 min.", "r²SCAN+rVV10 relaxation in a fixed cell, 17 runs (16 k-points): from 28 s (64 atoms, 4 steps) to 1.9 min (63 atoms, 8 steps) on 16 vCPUs (AMD EPYC), summing to 16 min.", "Together these used 8.5 vCPU-hours.", "Its runs, timed or not, include those on the perfect crystal, but not any shared ones behind its elements' energies and its competing phases."]}}